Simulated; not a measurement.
{"formula": "La3O4Te", "space_group": "P4/mmm", "property": "plasma frequency and Fermi velocity", "method": {"name": "r²SCAN", "program": "The DFT code and BoltzTraP2 26.3.1", "known_error": "In our tests on 28 metals, its plasma frequencies missed the measured ones by 13% in the median and were mostly too high, most of all in the magnets Fe and FeSn, at 1.7 and 2.6 times the measured."}, "notes": ["BoltzTraP2 interpolated the bands from 315 irreducible k-points. The sums over the Fermi surface are at 300 K, without spin–orbit coupling. The plasma frequency is Drude's, unscreened. All electrons are taken to have one mean free path λ, which isn't calculated. Correlations that make electrons heavier are left out."], "caution": "Some of these results are doubtful; see the notes after them.", "structure": {"cell": {"a": 4.09, "c": 10.124}, "sites": [["La", "1a", 0, 0, 0], ["La", "2h", 0.5, 0.5, 0.2504], ["O", "4i", 0, 0.5, 0.1469], ["Te", "1b", 0, 0, 0.5]], "relaxed_in": "r²SCAN", "starting_structure": "a calculated one from the Alexandria database"}, "values": {"plasma_frequency_eV": 2.56, "rms_fermi_velocity_1e5_m_per_s": 4.38, "resistivity_times_mean_free_path_1e-16_ohm_m2": 39.9, "lowest_plasma_frequency_eV": 0.15, "highest_plasma_frequency_eV": 3.14, "resistivity_times_mean_free_path_along_best_axis_1e-16_ohm_m2": 26.6, "resistivity_times_mean_free_path_along_worst_axis_1e-16_ohm_m2": null}, "ground_state": {"method": "r²SCAN", "program": "dft", "energy_above_hull_meV_per_atom": 102, "magnetic_order": "none"}, "notes_on_the_results": {"notes": ["The plasma frequency is 3.14 eV in the ab plane and 0.15 along c, with a root mean square of 2.56. On their own k-mesh, these sums have 0.28 states per eV and atom at the Fermi level.", "The resistivity times λ is 26.6 × 10⁻¹⁶ Ω m² in the ab plane and 5000 along c, with a harmonic mean of 39.9. A product of over 999 isn't given as a value, since it is only rough, and the k-mesh's noise can make it far too low.", "A plasma frequency under 0.2 eV may be mostly the k-mesh's noise."]}, "run_times": {"this_property": ["r²SCAN single point with band energies, 2 runs (8 atoms, 256 k-points): 25 s (bands at 56 k-points) and 27 s (bands at 135 k-points) on 4 vCPUs (Intel Xeon).", "r²SCAN single point with band energies, 3 runs (8 atoms, 256 k-points): from 6 s (bands at 315 k-points) to 21 s (bands at 320 k-points) on 16 vCPUs, summing to 37 s.", "BoltzTraP2, band interpolation and Boltzmann transport, 3 runs (8 atoms): from 4 s (4 bands, 56 irreducible k-points) to 5 s (5 bands, 315 irreducible k-points) on 4 vCPUs (AMD EPYC), summing to 13 s.", "Together these used 14 vCPU-minutes."]}}